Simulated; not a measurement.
{"step": "RuCp2* + O* → Ru(cyclo[CCHCHCHCH])(Cp)* + OH*", "covered_by": "O*, 8 in the cell, or 5.0 a nm²", "abbreviations": {"Cp": "cyclopentadienyl, C5H5"}, "face": "Ru(0001)", "about": "Part of a network of reactions for the thermal atomic layer deposition of Ru on itself. The slab was cut from the crystal at rev-vdW-DF2's lattice (a = 2.711, c = 4.276 Å), and is 6.4 Å thick, with its lowest 50% of atoms held. In rev-vdW-DF2's tests of this slab with Cl, CO and an adatom, a finer k-mesh than the energies' moved an energy of adsorption by up to 0.01 eV (0.5%), a wider cell (where the site was the same) by 0.01 eV (0.6%), and more held layers by 0.07 eV (3.3%), where the percentages are of those energies' mean size.", "method": "Plane-wave PAW DFT in our DFT code. rev-vdW-DF2 made the structures and vibrations, from starts that learned potentials proposed, and r²SCAN+rVV10, optB88-vdW and RPBE are single points on those structures. optB88-vdW is close kin to rev-vdW-DF2, so their agreement shows little. RPBE has no dispersion, so it binds large fragments too weakly, to the slab and to each other. A star marks what is adsorbed. Energies are electronic, with no zero-point energy unless they say so. PET-MAD ran with D3 dispersion. The slab is Ru100, with its lowest 50 atoms held, in a cell of 1.59 nm² by 27.5 Å, with a dipole correction. Its k-mesh is 2×2 shifted for structures and 3×3 shifted for energies, which are extrapolated from a Gaussian smearing of 0.2 eV. Each energy had a search for lower electronic states. rev-vdW-DF2's also tested for a magnet, and the other methods have spin only where it found one. In a bond or a structure the slab's atoms are marked (s) and the layer's (l), and z is from the slab's highest atom under the layer alone. Atoms count as bonded within 1.22 times the sum of their covalent radii plus 0.1 Å, and hollows of different stacking aren't told apart. Wavenumbers are with the slab held still, so by the reduced mass the stretch of a bond to one of its atoms is too low, by up to about half where that atom is much the lighter. The layer is held still too, so the stretch of a heavy atom's bond to one of its light atoms can be several times too low. The layer's copies are spectators, and whatever the equation names is added to them. Every structure has that same count, which stay whole on the slab but are arranged anew, and its energy is taken against the layer alone, as its own search arranged it, which needn't be the lowest way. What is added can squeeze the spectators into the rest of a small cell, which can cost more than on a wide face at this coverage. Only a metal atom that is added, bare or in a complex, may bond to spectators, and not if one of its ligands is their like. Any other bond to one counts as another species, and so as another step. Whether such a layer would form, or last at a process's temperature, isn't tested here. Each reactant and product is at its lowest found, in a cell of its own with the whole layer. But RuCp2* was sought by landing the free molecule, so a lower form may lie behind a barrier. A path may pass through such a form, and the values still count from the given one.", "the_layer_alone_in_rev-vdW-DF2": {"copies_by_their_bonds": {"O to 3 Ru": 8}}, "search": "The learned potential PET-MAD began 18 scans and 40 guesses with the bonds half made, tried tops in 80 further arrangements of the spectators, and refined the lowest. A further search put DFT's top on the clean face among the spectators. DFT tried only the lowest few paths, and a lower one may exist. Moves between sites, of the spectators too, are taken to be faster than the step.", "known_errors": ["Against 15 barriers of small molecules on Ru, Rh, Ir and NiAl, derived from measurements (three are those of functionals that match molecular beams, one of them RPBE), the mean absolute error was 0.41 eV (46% of the mean size) in rev-vdW-DF2, 0.50 (55%) in r²SCAN+rVV10, 0.35 (39%) in optB88-vdW and 0.16 (18%) in RPBE. On average rev-vdW-DF2 put the 7 from the gas 0.56 eV (77%) too low, the 5 splittings on the surface 0.29 eV (31%) too low and the 3 recombinations 0.28 eV (22%) too high. In rev-vdW-DF2, 29 differences between them of over 0.2 eV (0.87 on average) were 58% off, and 86% had the right sign. So rev-vdW-DF2 missed our pass mark (0.2 eV and 25%, with differences under 50% off and 85% right in sign). RPBE met it. Trends between faces are barely tested. No measured case had a halogen, a precursor or a large ligand, or was on Mo or a silicide.", "In all 26 whole reactions that were checked against tabulated enthalpies (of metal halides, carbonyls and RuO₄), all four methods put the way from the gaseous precursor to the film too far uphill, by a mean 1.6 to 1.9 eV a molecule (47% to 57% of the mean size). Their spread doesn't show this error, and how it's shared among the steps is unknown.", "That check is of clean faces. Among spectators only two values were checked, water's binding among O on Ru and CO's barrier to burning among O on Rh (with 0.44 of a layer, against the measured 0.5), and the mean absolute error was 0.18 eV (20% of the mean size) in rev-vdW-DF2, 0.33 (37%) in r²SCAN+rVV10, 0.18 (21%) in optB88-vdW and 0.27 (30%) in RPBE. These are too few for a pass.", "A lower arrangement may exist. A fragment that is no step's reactant has seldom had such a start.", "Of 161 random states and tops on covered faces, a search twice as long from another seed found one lower by over 0.1 eV for 29 (18%), by 1.12 eV at most, and only a higher one for 25. It found one for 1 of the 2 that had none.", "In 14 random cases with no spin in the narrower cells, VASP's r²SCAN+rVV10 gave the saddles' heights over their two ends within 0.008 eV of this program's on average (1.0% of their mean size), and 0.04 eV at worst."], "outcome": "On the lowest proposed path DFT couldn't converge this step's saddle, so the barrier is only an estimate, which may be too high or too low. The top is no stationary point: DFT relaxed it with its reacting coordinates held where PET-MAD's path was highest, and with springs on any other bond within the adsorbate that was about to part. ", "top_above_the_reactants_eV": {"clean": {"rev-vdW-DF2": 0.83, "r²SCAN+rVV10": 0.93, "optB88-vdW": 0.83, "RPBE": 0.81}}, "in_rev-vdW-DF2": {"apart": {"RuCp2*": "C to 1 Ru", "O*": "O to 3 Ru"}, "at_the_top": {"bonds_to_the_slab_Å": {"C16–Ru(s)": [2.48], "C18–Ru(s)": [2.11, 2.54], "C20–Ru(s)": [2.52], "O22–Ru(s)": [2.09, 2.09, 2.09]}, "own_bonds_Å": {"Ru1–C2": 2.19, "Ru1–C4": 2.2, "C2–C4": 1.43, "Ru1–C6": 2.19, "C4–C6": 1.43, "Ru1–C8": 2.19, "C6–C8": 1.43, "Ru1–C10": 2.19, "C2–C10": 1.44, "C8–C10": 1.43, "Ru1–C12": 2.22, "Ru1–C14": 2.22, "C12–C14": 1.42, "Ru1–C16": 2.18, "C14–C16": 1.43, "Ru1–C18": 2.16, "C16–C18": 1.5, "Ru1–C20": 2.18, "C12–C20": 1.43, "C18–C20": 1.49}, "bader_charge_e": -0.53, "bader_charges_e": {"Ru1": 0.66, "C2": -0.09, "C4": -0.09, "C6": -0.1, "C8": -0.1, "C10": -0.09, "C12": -0.07, "C14": -0.07, "C16": -0.21, "C18": -0.41, "C20": -0.2, "O22": -0.93}, "work_function_eV": {"the_layer_alone": 5.69, "with_it": 4.28}, "wavenumbers_cm-1": "1398i 31 37 47 70 74 136 147 198 205 318 358 364 375 398 403 427 455 480 554 555 593 595 758 773 791 795 814 818 822 827 833 846 877 887 892 901 949 966 989 997 1020 1044 1045 1047 1064 1070 1101 1236 1244 1298 1342 1348 1363 1380 1399 1405 3076 3091 3131 3133 3137 3144 3149 3151 3157", "to_the_nearest_spectators_Å": ["H17–O(l) 2.29", "O22–O(l) 2.74", "O22–O(l) 2.80"]}}, "notes": ["Some of the clean face's values are from a cell of another width."], "run_times": ["a search for a fragment's layers with the learned potential PET-MAD (137 atoms): 3,325 s on 16 vCPUs (AMD EPYC).", "anneals by molecular dynamics, and relaxations with a learned potential, and not DFT (108 atoms): 91 s on one shared H100.", "relaxations with a learned potential, and not DFT (108 atoms): 1 s on one shared H100.", "rev-vdW-DF2 relaxation of a slab in our DFT code, 4 runs (108 atoms): 76 to 169 s each on 16 vCPUs (AMD EPYC).", "rev-vdW-DF2 single point on a slab in our DFT code, with a search for lower electronic states, 4 runs (108 to 130 atoms): 48 to 1,374 s each on 16 vCPUs (AMD EPYC).", "a search for a fragment's poses with the learned potential PET-MAD (121 atoms): 428 s on 16 vCPUs (AMD EPYC).", "a search for a step's saddles with the learned potential PET-MAD, 3 runs (122 to 130 atoms): 941 to 1,750 s each on 16 vCPUs (AMD EPYC, Intel Xeon).", "a search for a fragment's poses among spectators with the learned potential PET-MAD (129 atoms): 305 s on 16 vCPUs (AMD EPYC).", "rev-vdW-DF2 search for a saddle and its ends in our DFT code, with the learned potential PET-MAD choosing the steps (130 atoms): 12,074 s on 16 vCPUs (AMD EPYC).", "r²SCAN+rVV10 single point on a slab in our DFT code, with a search for lower electronic states, 2 runs (108 to 130 atoms): 284 to 709 s each on 16 vCPUs (AMD EPYC).", "optB88-vdW single point on a slab in our DFT code, with a search for lower electronic states, 2 runs (108 to 130 atoms): 93 to 202 s each on 16 vCPUs (AMD EPYC).", "RPBE single point on a slab in our DFT code, with a search for lower electronic states, 2 runs (108 to 130 atoms): 75 to 225 s each on 16 vCPUs (AMD EPYC).", "rev-vdW-DF2 force constants of an adsorbate by finite differences in our DFT code, 4 runs (130 atoms): 1,485 to 2,176 s each on 16 vCPUs (AMD EPYC)."]}